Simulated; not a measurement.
{"formula": "CsCeVS4", "space_group": "P2_1/m", "property": "relaxed structure and formation energy", "method": {"name": "r²SCAN+rVV10", "program": "dft", "known_error": "On compounds with a large volume per atom in our tests, it missed measured formation enthalpies by 0.06 eV per atom and volumes by 1.7% on average. Its competing phases and elements may have used any of our builds. Put on one zero, their energies agreed within 0.13 meV per atom in nine of ten, but about one magnetic run in fifty ended in another state."}, "notes": ["A learned potential took the relaxation's first steps, and DFT finished it. No distortion of lower symmetry was looked for, except any that an order of spins or orbitals brings, so the crystal may be unstable against one.", "The hull is built from a list of measured and predicted phases of these elements, in the same method. Most of those were relaxed by a learned potential and then loosely by DFT, which in a few left the potential's cell as it was.", "In our tests the cohesive energies of 22 transition metals missed by 0.4 eV per atom on average, and a compound carries its elements' errors in proportion.", "A label such as S1 counts that element's sites, in the structure's order.", "The formation energy is relative to bcc Cs, fcc Ce, bcc V and orthorhombic S₈.", "Our list of phases has no other structure of this formula, so none was compared.", "r²SCAN leaves the 4f electron of trivalent Ce at the Fermi level, which can make an insulator a metal. A partly filled 4f shell has several states in r²SCAN, and a calculation can end in one that is up to 0.1 eV per atom above the lowest.", "Beside the open 4f shell of trivalent Ce, Eu or Yb, the gap in r²SCAN+rVV10 usually opens at the 4f levels, and was 4 to 8 times too narrow in our tests on five oxides.", "r²SCAN+rVV10 can choose the wrong magnetic order, or give one to a crystal that really has none.", "The moment on Ce is the spin alone, without the orbital moment, which opposes the spin and is usually larger."], "caution": "Some of these results are doubtful; see the notes after them.", "structure": {"cell": {"a": 6.664, "b": 6.672, "c": 9.361, "beta": 108.46}, "sites": [["Cs", "2e", 0.2399, 0.25, 0.442], ["Ce", "2e", 0.2732, 0.25, 0.9547], ["V", "2e", 0.7241, 0.25, 0.8348], ["S", "2e", 0.9095, 0.25, 0.681], ["S", "2e", 0.9152, 0.25, 0.0709], ["S", "4f", 0.4937, 0.5004, 0.7987]], "relaxed_in": "r²SCAN+rVV10", "before_relaxation": {"source": "a calculated one from the Alexandria database", "space_group": "P2_1/m", "cell": {"a": 6.656, "b": 6.633, "c": 9.558, "beta": 108}, "sites": [["Cs", "2e", 0.2315, 0.25, 0.4386], ["Ce", "2e", 0.2656, 0.25, 0.952], ["V", "2e", 0.7212, 0.25, 0.837], ["S", "2e", 0.919, 0.25, 0.6895], ["S", "2e", 0.9197, 0.25, 0.0685], ["S", "4f", 0.4959, 0.5049, 0.8054]]}}, "values": {"formation_energy_eV_per_atom": -1.668, "energy_above_hull_meV_per_atom": 69, "cohesive_energy_eV_per_atom": 4.86, "band_gap_eV": 0.14, "gap_is_direct": true, "least_direct_gap_eV": 0.14, "density_g_per_cm3": 3.8, "volume_Å3_per_atom": 28.2, "magnetic_order": "ferromagnetic", "kind_of_order_is_decided_in_this_method": false, "net_moment_μB_per_formula_unit": 2.0, "dimensions_of_bonding": 3, "is_polar": false, "nearest_neighbours_Å": {"V–S": 2.17, "Ce–S": 2.87, "Cs–S": 3.46}, "neighbours": {"Cs": "9 S (8 at 3.46 to 3.68 and 1 at 4.31 Å) and 3 V (1 at 4.05 and 2 at 4.28 Å) [2 more S at 4.98 Å]", "Ce": "8 S (6 at 2.87 to 2.92 and 2 at 3.55 Å) and 2 V at 3.47 and 3.52 Å [1 more S at 4.07 Å]", "V": "4 S (2 at 2.17 and 2 at 2.22 Å) and 2 Ce at 3.47 and 3.52 Å [VS₄ tetrahedron, angles 98 to 114°]", "S1": "1 V at 2.17 Å, 1 Ce at 2.92 Å and 4 Cs (2 at 3.57, 1 at 3.60 and 1 at 4.31 Å)", "S2": "1 V at 2.17 Å, 3 Ce (1 at 2.92 and 2 at 3.55 Å) and 1 Cs at 3.46 Å", "S3": "1 V at 2.22 Å, 2 Ce at 2.87 and 2.91 Å and 2 Cs at 3.64 and 3.68 Å"}, "lowest_mixture_of_other_formulas": [{"formula": "Ce3S5", "space_group": "Pnma", "share_of_atoms": 0.381, "formation_energy_eV_per_atom": -2.321, "structure_is_by_analogy": true}, {"formula": "Cs3VS4", "space_group": "Pnma", "share_of_atoms": 0.381, "formation_energy_eV_per_atom": -1.453, "structure_is_from": "the Materials Project"}, {"formula": "V5S8", "space_group": "C2/m", "share_of_atoms": 0.155, "formation_energy_eV_per_atom": -1.218, "structure_is_from": "the Materials Project"}, {"formula": "V3S4", "space_group": "C2/m", "share_of_atoms": 0.083, "formation_energy_eV_per_atom": -1.323, "structure_is_from": "the Materials Project"}], "energy_above_that_mixture_meV_per_atom": 69}, "notes_on_the_results": {"notes": ["Through its 8 S, Ce shares edges with 4 Ce and 4 V, and corners with 2 Ce. Through its 4 S, V shares edges with 4 Ce. That count leaves out Cs.", "The magnetic order is undecided, since the lowest states are too close to rank with confidence.", "The band gap is direct, at the zone-boundary point k = (0.5, 0, −0.5). Both edges of the gap belong to the majority spin. The conduction bands are as low at a point near k = (0.12, 0.21, 0.17), to within 0.01 eV. Here k is in the reciprocal axes of the conventional cell."]}, "run_times": {"relaxation_and_ground_state": ["The learned potential PET-OMat, first guess at the structure, which DFT may not use (14 atoms): 16 s on 4 vCPUs (AMD EPYC).", "r²SCAN+rVV10 single point, 2 runs (14 atoms): 17 s (54 k-points, light settings) and 30 s (24 k-points, spin-polarised) on 4 vCPUs (Intel Xeon).", "r²SCAN+rVV10 single point, 6 runs (spin-polarised, light settings): from 15 s (14 atoms, 60 k-points) to 59 s (28 atoms, 36 k-points) on 16 vCPUs (Intel Xeon), summing to 3.1 min.", "r²SCAN+rVV10 relaxation (14 atoms, 96 k-points, spin-polarised, 10 steps): 8.2 min on 16 vCPUs (Intel Xeon).", "r²SCAN+rVV10 single point, 24 runs (spin-polarised): from 49 s (14 atoms, 72 k-points, light settings) to 4.1 min (28 atoms, 60 k-points) on 16 vCPUs, summing to 41 min.", "r²SCAN+rVV10 single point with band energies, 2 runs (14 atoms, 120 k-points, spin-polarised): 2.5 min (bands at 70 k-points) and 5.1 min (bands at 130 k-points) on 16 vCPUs (Intel Xeon).", "Together these used 16 vCPU-hours."]}}